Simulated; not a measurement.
{"formula": "Na3Cd2CoO6", "space_group": "C2/m", "property": "magnetic ground state among collinear orders", "method": {"name": "r²SCAN+U (U = 2.3 eV on Co)", "program": "dft", "known_error": "On oxides and halides with a U in our tests, it told rightly whether a magnet has a net moment or is an antiferromagnet in 158 of 184, missed measured ordered moments by 0.3 μB on average, and gave an order to 10 of 11 that really have none. Its competing phases and elements may have used any of our builds. Put on one zero, their energies agreed within 0.13 meV per atom in nine of ten, but about one magnetic run in fifty ended in another state."}, "notes": ["The moments are spins alone, and a site's is that within a sphere whose radius is about 0.4 of its atom's shortest bond.", "A label such as O1 counts that element's sites, in the structure's order.", "In our tests on oxides, the gap in r²SCAN with a U missed measured ones by 0.5 eV on average, and was about as often too wide as too narrow."], "caution": "Some of these results are doubtful; see the notes after them.", "values": {"magnetic_order": "antiferromagnetic", "kind_of_order_is_decided_in_this_method": true, "net_moment_μB_per_formula_unit": 0.0, "site_moments_μB": {"Cd": [0.05, -0.05], "Co": [1.09, -1.09], "O1": [0.03, -0.03], "O2": [0.13, -0.13, 0.1, -0.1]}, "list_of_orders": [{"order": "parallel spins", "energy_meV_per_magnetic_atom": 0}, {"order": "spins opposed in none of the Co–Co pairs at 5.48 Å, none at 5.53 Å and all at 5.67 Å", "energy_meV_per_magnetic_atom": 1.0}, {"order": "the ground state's order (spins opposed in all of the Co–Co pairs at 5.48 Å, none at 5.53 Å and none at 5.67 Å)", "energy_meV_per_magnetic_atom": 5.4}, {"order": "spins opposed in all of the Co–Co pairs at 5.48 Å, none at 5.53 Å and all at 5.67 Å", "energy_meV_per_magnetic_atom": 5.5}]}, "structure": {"cell": {"a": 5.619, "b": 9.472, "c": 5.665, "beta": 110.58}, "sites": [["Na", "2a", 0, 0, 0], ["Na", "4g", 0, 0.3359, 0], ["Cd", "4h", 0, 0.1683, 0.5], ["Co", "2d", 0, 0.5, 0.5], ["O", "4i", 0.2813, 0, 0.6954], ["O", "8j", 0.2085, 0.357, 0.7124]], "relaxed_in": "r²SCAN+U (U = 2.3 eV on Co)", "starting_structure": "a calculated one from the Alexandria database"}, "ground_state": {"method": "r²SCAN+U", "program": "dft", "energy_above_hull_meV_per_atom": 66}, "notes_on_the_results": {"notes": ["By their coarse meshes of k-points, the list's energies can be several meV off.", "Spins are opposed in half of the Co–Co pairs at 5.51 Å and in all at 5.62 Å. The spins form alternating (110) layers, 4.6 Å apart.", "This is the lowest state found from 14 collinear starts. The list's distances and energies, per Co, are from rougher runs with fewer k-points, on the structure relaxed from parallel spins. With the two compared states relaxed and with the full k-points, this state lies 2.8 meV per Co below parallel spins. The list leaves out further states, from +16.3 up.", "The electrons with a U may settle in several states, and this is the lowest that a search found in this cell. A run that starts from free atoms' orbitals, with high parallel spins, ends instead in another insulating state with moments of 1.9 μB. That lies 10 meV per atom above the lowest state that a search of the orbitals finds, with both on a starting guess that a learned potential had relaxed and DFT hadn't."]}}